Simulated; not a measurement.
{"material": "amorphous HfO₂", "defect": "O vacancy", "method": "These results are calculated by density functional theory, in the hybrid HSE06 unless a key names another functional. The film is modelled by 6 periodic cells, with no surface, which were chosen from 12 for a low energy and a wide gap. First the learned potential PET-MAD-S 1.6 quenched them from the melt at about 70 K/ps, with springs to keep hot anions from pairing. r²SCAN then aged each by keeping whichever of over 100 local disturbances lowered it, and r²SCAN+rVV10 relaxed it to zero stress. Plain r²SCAN then relaxed its atoms once more. Each site is a random O atom of a cell. The film only relaxes about the defect, and isn't melted or annealed with it. The search can move the defect by a bond or more, and to another place at each charge. Our plane-wave PAW DFT code relaxed each charge at fixed volume and spin, first in r²SCAN (500 eV) from distorted starts and from the neighbouring charges' structures, and then in HSE06 (450 eV) from the best of those, at Γ. Spin–orbit coupling and zero-point motion are left out. Charged cells have Kumagai and Oba's correction, and vertical levels that of Gake et al., both in our own code, with the film's dielectric constants from perturbation theory in r²SCAN, at Γ in one to three of its cells.", "known_error": "In our tests, mostly on vacancies, H and main-group guests in oxides and nitrides, a site's thermodynamic level in HSE06 moved by 0.05 eV in VASP at the same structures (root mean square), by 0.2 in a cell four times as large, and by 0.2 with 60% more starts, which moved a mean of six sites by 0.1. Most hardly moved, and a few by 1 eV or more. Those starts moved HSE06's vertical levels by 0.4 eV, and formation energies in both HSE06 and r²SCAN by 0.2, apart from two sites in Si₃N₄. Where we compared them, HSE06's gaps of such cells lay from about 1.5 eV under measured ones (SiO₂ and AlN) to about 1 over (Nb₂O₅), so whether a level near an edge is in a real film's gap isn't settled.", "check_against_measurements": "In HSE06, eleven vertical levels in amorphous oxides were 0.9 eV from measured absorption, photoemission and detrapping energies (root mean square), which misses our bar of 0.6, though an absorption also has the attraction that these leave out. The error in a change was 1.2 eV, against 2.1 for predicting none. HSE06's thermodynamic levels in two silicate glasses failed against redox potentials in melts: under 80% of pairs were in order, and changes were worse than predicting none. A melt compensates each charge and these cells don't, and the errors follow the defect's charge, by about 1 eV for each unit.", "definitions": "A level is the Fermi level at which two relaxed charges are equal in energy, whatever barrier lies between them. A vertical level keeps the atoms of its first charge, and has no attraction between electron and hole. Each method's edges are its own highest filled and lowest empty levels of the same cell with nothing added. They can be tail states, and they and the film's own traps can lie on the miscoordinated atoms that a fast quench leaves. U is the level at which a charge gains an electron less that at which it loses one. It is given only at sites where every carrier is on or beside the defect, so its mean needn't be the difference of the mean levels. A carrier counts as spread if under about half of it lies in a sphere of 15 atoms' volume. So small a cell can't hold a shallow, hydrogen-like state. A state with no unpaired electron is spin-restricted. Each method has its own state of each charge, which is the lowest that it found, except that one with a spread carrier has to be 0.7 eV lower to count, and one with a carrier trapped elsewhere 0.5 eV. Charges that weren't tried can be lower, as the film itself can trap further carriers. A bond is any contact within 0.45 Å of the covalent radii's sum that no third atom bridges at over 80°. Formation energies have the Fermi level at the method's own valence edge, and exchange atoms with O₂ molecules. They leave out what the glass itself gained, where undoing the defect shows a gain. That as first relaxed is of the vacancy where it was made, with no search. An atom's spin or share is that in its Voronoi cell.", "charges_tried": ["+2", "+1", "0", "−1", "−2"], "site": "3 of 12", "place_angstrom": [10.7, 9.17, 4.68], "bonds_of_the_O_that_was_there_in_r2scan": "Hf at 2.04, Hf at 2.06, Hf at 2.19 Å", "the_host_cells_atoms_by_number_of_bonds_in_r2scan": {"Hf": {"5": 1, "6": 13, "7": 21, "8": 1}, "O": {"2": 1, "3": 49, "4": 21, "5": 1}}, "structure_before_relaxing_made_from_the_r2scan_host": {"lattice_angstrom": [[10.938, -0.028, -0.03], [-0.025, 11.198, -0.152], [-0.032, -0.155, 10.97]], "positions_angstrom": {"Hf1": [6.68, 6.66, 3.52], "Hf2": [5.98, 1.16, 1.39], "Hf3": [10.53, 9.28, 6.73], "Hf4": [8.79, 0.35, 9.76], "Hf5": [5.12, 8.15, 1.07], "Hf6": [5.06, 5.29, 9.14], "Hf7": [2.03, 9.23, 1.51], "Hf8": [10.78, 1.2, 7.3], "Hf9": [0.88, 11.02, 4.26], "Hf10": [2.1, 4.07, 8.31], "Hf11": [7.64, 8.37, 9.2], "Hf12": [6.44, 10.15, 6.79], "Hf13": [2.28, 2.23, 1.56], "Hf14": [10.41, 8.07, 0.11], "Hf15": [1.04, 5.84, 5.53], "Hf16": [5.57, 2.1, 8.78], "Hf17": [10.15, 6.3, 8.27], "Hf18": [4.31, 5.18, 5.21], "Hf19": [4.87, 4.41, 1.29], "Hf20": [6.79, 6.37, 6.71], "Hf21": [10.22, 4.42, 2.96], "Hf22": [9.7, 7.99, 3.35], "Hf23": [2.2, 5.89, 10.92], "Hf24": [1.15, -0.02, 10.28], "Hf25": [4.48, 10.11, 9.85], "Hf26": [7.17, 3.62, 3.73], "Hf27": [3.73, 8.35, 4.34], "Hf28": [1.99, 2.65, 5.27], "Hf29": [8.8, 1.16, 4.87], "Hf30": [8.14, 5.59, 0.51], "Hf31": [3.17, 10.43, 6.83], "Hf32": [6.45, 10.24, 3.34], "Hf33": [9.12, 10.87, 1.59], "Hf34": [5.0, 1.33, 5.14], "Hf35": [8.44, 3.49, 8.12], "Hf36": [10.64, 3.07, 10.77], "O37": [4.13, 3.11, 4.81], "O38": [10.12, 0.3, 3.44], "O39": [2.72, 10.81, 8.86], "O40": [5.93, 8.7, 10.24], "O41": [3.45, 8.84, 10.97], "O42": [2.77, 8.72, 6.07], "O43": [6.44, 3.84, 8.11], "O44": [6.55, 6.6, 8.76], "O45": [6.88, 2.2, 5.1], "O46": [9.47, 10.98, 6.2], "O47": [2.85, 4.48, 1.15], "O48": [9.28, 4.02, 1.08], "O49": [10.67, 6.25, 3.95], "O50": [9.57, 6.83, 1.56], "O51": [7.49, 10.39, 8.51], "O52": [5.23, 0.78, 10.31], "O53": [7.72, 0.53, 11.42], "O54": [2.3, 9.81, 3.5], "O55": [0.19, 7.32, 6.65], "O56": [2.79, 6.46, 4.64], "O57": [10.61, 10.83, 8.56], "O58": [3.47, 7.97, 2.3], "O59": [5.57, 10.28, 1.34], "O60": [8.95, 9.64, -0.3], "O61": [5.37, 0.91, 7.2], "O62": [8.14, 7.46, 4.57], "O63": [7.1, 8.33, 7.02], "O64": [1.09, 4.36, 10.06], "O65": [9.1, 3.02, 3.86], "O66": [0.47, 6.8, 9.77], "O67": [8.19, 9.33, 2.62], "O68": [4.89, 10.07, 5.2], "O69": [5.29, 7.09, 5.11], "O70": [1.27, 7.32, 1.15], "O71": [0.41, 4.92, 7.39], "O72": [1.51, 1.97, 10.61], "O73": [8.54, 5.43, 7.22], "O74": [4.37, 6.29, 0.14], "O75": [7.69, 0.67, 2.88], "O76": [10.01, 2.09, 9.04], "O77": [4.01, 3.38, 8.98], "O78": [9.32, 4.5, 9.63], "O79": [0.77, 4.07, 4.46], "O80": [5.13, 5.16, 3.13], "O81": [9.46, 8.28, 8.15], "O82": [4.26, 2.41, 1.27], "O83": [7.54, 1.86, 9.11], "O84": [6.68, 6.8, 1.4], "O85": [0.9, 9.48, -0.3], "O86": [7.26, 10.9, 5.1], "O87": [6.61, 5.03, 5.09], "O88": [9.15, 2.34, 6.62], "O89": [2.61, 4.49, 6.27], "O90": [5.66, 8.41, 3.12], "O91": [1.95, 1.58, 3.46], "O92": [3.05, 0.81, 5.67], "O93": [2.23, 11.33, 0.97], "O94": [5.2, 0.71, 3.31], "O95": [0.23, 1.56, 5.35], "O96": [3.02, 5.78, 8.99], "O97": [1.09, 10.68, 6.47], "O98": [4.92, 5.58, 7.08], "O99": [10.31, 0.84, 0.31], "O100": [0.56, 3.38, 1.78], "O101": [10.72, 9.29, 1.93], "O102": [6.3, 4.62, -0.23], "O103": [8.11, 5.24, 2.87], "O104": [4.79, 9.66, 7.92], "O105": [6.48, 3.09, 1.97], "O106": [8.74, 6.89, 10.13], "O107": [1.59, 2.31, 7.4]}}, "gap_in_hse06_ev": 5.76, "gap_in_r2scan_ev": 4.62, "levels": [{"charges": "+2/+1", "above_valence_edge_in_hse06_ev": 4.63, "below_conduction_edge_in_hse06_ev": 1.13, "above_valence_edge_in_r2scan_ev": 3.78}, {"charges": "+1/0", "above_valence_edge_in_hse06_ev": 4.06, "below_conduction_edge_in_hse06_ev": 1.7, "above_valence_edge_in_r2scan_ev": 3.23}, {"charges": "0/−1", "above_valence_edge_in_hse06_ev": 4.93, "below_conduction_edge_in_hse06_ev": 0.83, "above_valence_edge_in_r2scan_ev": 4.05}, {"charges": "−1/−2", "above_valence_edge_in_hse06_ev": 5.14, "below_conduction_edge_in_hse06_ev": 0.62, "above_valence_edge_in_r2scan_ev": 4.3}, {"charges": "+2/0", "above_valence_edge_in_hse06_ev": 4.34, "below_conduction_edge_in_hse06_ev": 1.41, "above_valence_edge_in_r2scan_ev": 3.5}], "vertical_levels": [{"from_charge": "+1", "to_charge": "+2", "above_valence_edge_in_hse06_ev": 3.06, "below_conduction_edge_in_hse06_ev": 2.7}, {"from_charge": "+1", "to_charge": "0", "above_valence_edge_in_hse06_ev": 5.48, "below_conduction_edge_in_hse06_ev": 0.28}, {"from_charge": "0", "to_charge": "+1", "above_valence_edge_in_hse06_ev": 2.53, "below_conduction_edge_in_hse06_ev": 3.22}, {"from_charge": "0", "to_charge": "−1", "above_valence_edge_in_hse06_ev": 5.93, "below_conduction_edge_in_hse06_ev": -0.17, "notes_on_hse06": ["Here it lies within the conduction band."]}, {"from_charge": "−1", "to_charge": "0", "above_valence_edge_in_hse06_ev": 3.74, "below_conduction_edge_in_hse06_ev": 2.02}, {"from_charge": "−1", "to_charge": "−2", "above_valence_edge_in_hse06_ev": 5.88, "below_conduction_edge_in_hse06_ev": -0.12, "notes_on_hse06": ["Here it lies within the conduction band."]}, {"from_charge": "−2", "to_charge": "−1", "above_valence_edge_in_hse06_ev": 4.39, "below_conduction_edge_in_hse06_ev": 1.36}], "u_by_charge_in_hse06_ev": {"+1": -0.57, "0": 0.87, "−1": 0.21}, "neutral_formation_energy_as_first_relaxed_in_hse06_ev": 6.58, "neutral_formation_energy_as_first_relaxed_in_r2scan_ev": 6.85, "states_in_hse06": [{"charge": "+2", "unpaired_electrons": 0, "lowest_of_the_charges_tried_at_fermi_levels": "below 4.34 eV", "formation_energy_in_hse06_ev": -2.37, "formation_energy_in_r2scan_ev": -0.47, "correction_included_in_hse06_ev": 0.15, "O_atoms_that_moved_over_1.2_angstrom_and_may_have_moved_the_defect": 1, "unpaired_electrons_tried_in_either_method": [0], "starts": {"HSE06": 1, "r²SCAN": 11}, "largest_force_ev_per_angstrom": 0.039, "relaxed_positions_of_atoms_that_moved_over_0.15_angstrom": {"Hf8": [10.88, 1.13, 7.21], "Hf9": [1.17, 11.5, 3.47], "Hf10": [2.15, 4.3, 8.21], "Hf13": [2.34, 2.43, 1.42], "Hf15": [1.02, 5.99, 5.29], "Hf17": [10.03, 6.09, 8.53], "Hf28": [2.08, 2.75, 5.34], "Hf35": [8.4, 3.36, 8.0], "O37": [4.22, 3.15, 4.97], "O38": [10.15, 0.41, 3.28], "O41": [3.45, 9.04, 11.11], "O46": [9.6, 10.78, 5.99], "O49": [10.66, 6.11, 3.69], "O50": [9.38, 6.98, 1.65], "O55": [-0.04, 8.05, 5.3], "O67": [8.23, 9.38, 2.79], "O71": [0.56, 5.6, 7.28], "O73": [8.6, 5.3, 7.15], "O78": [9.32, 4.39, 9.5], "O81": [9.59, 8.04, 8.07], "O82": [4.32, 2.46, 1.13], "O88": [9.2, 2.16, 6.54], "O91": [2.25, 1.98, 3.41], "O93": [1.76, 11.42, 1.4], "O95": [0.48, 1.4, 5.24], "O97": [1.12, 10.61, 6.77], "O101": [10.73, 9.24, 2.11], "O107": [1.43, 2.54, 7.38]}}, {"charge": "+1", "unpaired_electrons": 1, "carriers": "on or beside the defect", "formation_energy_in_hse06_ev": 2.26, "formation_energy_in_r2scan_ev": 3.31, "correction_included_in_hse06_ev": -0.01, "O_atoms_that_moved_over_1.2_angstrom_and_may_have_moved_the_defect": 1, "atoms_with_most_spin": [{"atom": "Hf3", "spin": 0.33, "from_where_the_vacancy_was_made_angstrom": 1.9, "bonds": "O at 1.99, O at 2.00, O at 2.02, O at 2.05, O at 2.63 Å"}, {"atom": "Hf22", "spin": 0.25, "from_where_the_vacancy_was_made_angstrom": 1.9, "bonds": "O at 2.04, O at 2.08, O at 2.16, O at 2.19, O at 2.20, O at 2.24 Å"}], "unpaired_electrons_tried_in_either_method": [1], "starts": {"HSE06": 1, "r²SCAN": 21}, "largest_force_ev_per_angstrom": 0.033, "relaxed_positions_of_atoms_that_moved_over_0.15_angstrom": {"Hf3": [10.39, 9.26, 6.58], "Hf9": [1.09, 11.44, 3.48], "Hf10": [2.14, 4.27, 8.22], "Hf13": [2.33, 2.4, 1.46], "Hf15": [1.04, 5.94, 5.3], "Hf17": [10.05, 6.13, 8.5], "Hf22": [9.75, 7.95, 3.58], "Hf31": [3.01, 10.38, 6.86], "O37": [4.22, 3.12, 4.95], "O38": [10.09, 0.46, 3.29], "O41": [3.44, 9.05, 11.11], "O48": [9.36, 4.12, 0.99], "O49": [10.7, 6.1, 3.65], "O50": [9.35, 7.02, 1.66], "O54": [2.21, 9.78, 3.62], "O55": [0.06, 7.81, 5.41], "O62": [8.15, 7.32, 4.67], "O67": [8.21, 9.37, 2.78], "O71": [0.57, 5.51, 7.31], "O78": [9.37, 4.43, 9.5], "O81": [9.55, 8.05, 8.01], "O91": [2.23, 1.91, 3.44], "O92": [3.11, 0.87, 5.84], "O93": [1.75, 11.4, 1.41], "O95": [0.48, 1.36, 5.26], "O97": [1.01, 10.52, 6.68], "O101": [10.76, 9.27, 2.15], "O107": [1.45, 2.51, 7.39]}}, {"charge": "0", "unpaired_electrons": 0, "carriers": "on or beside the defect", "lowest_of_the_charges_tried_at_fermi_levels": "above 4.34 eV and below 4.93 eV", "formation_energy_in_hse06_ev": 6.32, "formation_energy_in_r2scan_ev": 6.54, "shortest_new_or_shortened_unbridged_contacts_between_the_films_cations": ["Hf3–Hf22 at 3.22 Å"], "other_minima": [{"uncorrected_energy_over_this_in_hse06_ev": 0.27, "unpaired_electrons": 0}], "unpaired_electrons_tried_in_either_method": [0, 2], "starts": {"HSE06": 2, "r²SCAN": 27}, "largest_force_ev_per_angstrom": 0.013, "relaxed_positions_of_atoms_that_moved_over_0.15_angstrom": {"Hf7": [1.97, 9.1, 1.63], "Hf9": [1.17, 11.44, 3.56], "Hf13": [2.3, 2.49, 1.46], "Hf14": [10.39, 7.88, 0.28], "Hf21": [10.2, 4.56, 2.85], "Hf22": [9.62, 8.09, 3.77], "Hf24": [1.01, -0.11, 10.4], "Hf30": [8.17, 5.44, 0.44], "Hf31": [3.03, 10.48, 6.87], "O39": [2.65, 10.8, 9.0], "O41": [3.43, 9.07, 11.15], "O48": [9.1, 3.73, 1.03], "O50": [9.86, 6.2, 1.36], "O54": [2.17, 9.72, 3.62], "O57": [10.55, 10.88, 8.71], "O60": [8.93, 9.54, -0.19], "O62": [8.04, 7.33, 4.78], "O67": [8.19, 9.32, 2.83], "O85": [0.82, 9.4, -0.13], "O91": [2.17, 1.98, 3.4], "O93": [1.69, 11.34, 1.48], "O95": [0.4, 1.43, 5.25], "O97": [1.04, 10.57, 6.72], "O100": [0.54, 3.54, 1.69], "O101": [10.63, 9.01, 2.13]}}, {"charge": "−1", "unpaired_electrons": 1, "carriers": "on or beside the defect", "lowest_of_the_charges_tried_at_fermi_levels": "above 4.93 eV and below 5.14 eV", "formation_energy_in_hse06_ev": 11.25, "formation_energy_in_r2scan_ev": 10.59, "correction_included_in_hse06_ev": 0.13, "shortest_new_or_shortened_unbridged_contacts_between_the_films_cations": ["Hf3–Hf22 at 3.11 Å"], "atoms_with_most_spin": [{"atom": "Hf3", "spin": 0.35, "from_where_the_vacancy_was_made_angstrom": 2.0, "bonds": "O at 2.04, O at 2.07, O at 2.10, O at 2.11, O at 2.48, Hf at 3.11 Å"}, {"atom": "Hf22", "spin": 0.25, "from_where_the_vacancy_was_made_angstrom": 1.6, "bonds": "O at 2.05, O at 2.10, O at 2.11, O at 2.19, Hf at 3.11 Å"}, {"atom": "Hf9", "spin": 0.14, "from_where_the_vacancy_was_made_angstrom": 2.2, "bonds": "O at 2.00, O at 2.03, O at 2.10, O at 2.15, O at 2.39, O at 2.60 Å"}], "unpaired_electrons_tried_in_either_method": [1], "starts": {"HSE06": 1, "r²SCAN": 28}, "largest_force_ev_per_angstrom": 0.014, "relaxed_positions_of_atoms_that_moved_over_0.15_angstrom": {"Hf14": [10.43, 7.88, 0.3], "Hf21": [10.23, 4.55, 2.82], "Hf22": [9.69, 8.2, 3.89], "Hf30": [8.17, 5.44, 0.47], "O48": [9.11, 3.72, 1.03], "O50": [9.93, 6.15, 1.34], "O60": [8.92, 9.52, -0.17], "O62": [8.03, 7.29, 4.81], "O63": [6.96, 8.35, 7.09], "O67": [8.2, 9.27, 2.86], "O85": [0.79, 9.44, -0.15], "O101": [10.65, 9.05, 2.12]}}, {"charge": "−2", "unpaired_electrons": 0, "carriers": "on or beside the defect", "lowest_of_the_charges_tried_at_fermi_levels": "above 5.14 eV", "formation_energy_in_hse06_ev": 16.39, "formation_energy_in_r2scan_ev": 14.9, "correction_included_in_hse06_ev": 0.45, "shortest_new_or_shortened_unbridged_contacts_between_the_films_cations": ["Hf3–Hf22 at 2.96 Å", "Hf9–Hf22 at 3.35 Å"], "unpaired_electrons_tried_in_either_method": [0], "starts": {"HSE06": 1, "r²SCAN": 27}, "largest_force_ev_per_angstrom": 0.023, "relaxed_positions_of_atoms_that_moved_over_0.15_angstrom": {"Hf3": [10.44, 9.15, 6.67], "Hf9": [0.75, 10.81, 4.39], "Hf14": [10.43, 7.88, 0.35], "Hf21": [10.23, 4.55, 2.84], "Hf22": [9.63, 8.17, 4.0], "Hf30": [8.17, 5.44, 0.49], "O46": [9.61, 11.01, 6.04], "O48": [9.08, 3.7, 1.02], "O49": [10.6, 6.35, 4.03], "O50": [9.95, 6.11, 1.34], "O60": [8.92, 9.51, -0.15], "O62": [7.96, 7.23, 4.84], "O63": [6.89, 8.33, 7.12], "O67": [8.19, 9.28, 2.9], "O81": [9.31, 8.11, 8.07], "O85": [0.78, 9.45, -0.14], "O91": [2.17, 1.92, 3.36], "O101": [10.69, 9.12, 2.14]}}]}